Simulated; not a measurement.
{"material": "Hf(0001) on TiN(110) (rock salt structure)", "family": "metal films on ceramics with which they would react", "design": {"metal": "Hf(0001)", "substrate": "TiN(110)"}, "interface": "Hf(0001) on TiN(110) (rock salt structure)", "metal_structure": "hcp", "model": "A clean film on a clean face, at 0 K. It is strained to a common cell with at least six of its atoms to a layer, and never to a smaller one or a multiple of that, even where the two lattices match, so it usually meets the face at many different sites. The work of adhesion is the work to part them, or twice the metal's surface energy if that is less. The contact angle follows from it by the Young–Dupré equation.", "method": "r²SCAN+rVV10 with PAW at 450 eV, in the DFT code. The learned potential PET-MAD searched for the face's reconstruction and the film's placing, and DFT relaxed the lowest that it found, with the ceramic's lower half held and the film's outer layers rigid. There is no dipole correction. Each material's crystal and surface energy, and an insulator's band edges, were calculated once beforehand, and aren't among this design's timed runs.", "check_against_measurements": {"summary": "This method failed its check. On 45 pairs that would react, changes in the work of adhesion were 1.3 J/m² from those of liquid drops, mostly read at second hand, where 0.45 was allowed and predicting none gives 0.94. Under half of the large changes had the right sign. The drops' works were divided by 0.78, for temperature. A real drop lies on the products of its reaction, while this film lies on the unreacted crystal. The angle was not scored, and the height and any barrier are unchecked.", "properties": {}}, "caution": "Some of these results are doubtful; see the notes after them.", "work_of_adhesion_J_per_m2": 4.22, "work_to_part_J_per_m2": 4.22, "work_to_part_before_sides_relax_J_per_m2": 6.02, "work_to_part_by_PET_MAD_J_per_m2": 4.02, "given_back_as_sides_relax_J_per_m2": {"film": 1.57, "ceramic": 0.24}, "contact_angle_degrees": 19, "metal_surface_energy_J_per_m2": 2.17, "ceramic_surface_energy_mean_of_both_faces_J_per_m2": 3.23, "first_layer_above_highest_ceramic_atom_angstrom": 1.85, "first_layer_to_nearest_ceramic_atom": {"Hf–Ti": {"least_angstrom": 2.81, "mean_angstrom": 2.92, "film_atoms": 11, "film_atoms_near_the_least": 11, "near_means_within_angstrom": 0.35}, "Hf–N": {"least_angstrom": 2.17, "mean_angstrom": 2.58, "film_atoms": 11, "film_atoms_near_the_least": 8, "near_means_within_angstrom": 0.35}}, "in_the_top_angstrom_of_a_cell_of_the_bare_face": "1 N and 1 Ti", "area_angstrom2": 101.0, "film_principal_strains": [0.0553, -0.0103], "angle_as_laid_between_film_shortest_in_plane_bond_and_face_shortest_repeat_degrees": 13.3, "k_mesh": [3, 2, 1], "structure_relaxed_by_PET_MAD": {"cell_angstrom": [[0.0, 8.45, 0.0], [-11.951, 0.0, 0.0], [0.0, 0.0, 28.029]], "elements": ["Ti", "Ti", "Ti", "Ti", "Ti", "Ti", "Ti", "Ti", "N", "N", "N", "N", "N", "N", "N", "N", "Ti", "Ti", "Ti", "Ti", "Ti", "Ti", "Ti", "Ti", "N", "N", "N", "N", "N", "N", "N", "N", "Ti", "Ti", "Ti", "Ti", "Ti", "Ti", "Ti", "Ti", "N", "N", "N", "N", "N", "N", "N", "N", "Ti", "Ti", "Ti", "Ti", "Ti", "Ti", "Ti", "Ti", "N", "N", "N", "N", "N", "N", "N", "N", "Ti", "Ti", "Ti", "Ti", "Ti", "Ti", "Ti", "Ti", "N", "N", "N", "N", "N", "N", "N", "N", "Ti", "Ti", "Ti", "Ti", "Ti", "Ti", "Ti", "Ti", "N", "N", "N", "N", "N", "N", "N", "N", "Hf", "Hf", "Hf", "Hf", "Hf", "Hf", "Hf", "Hf", "Hf", "Hf", "Hf", "Hf", "Hf", "Hf", "Hf", "Hf", "Hf", "Hf", "Hf", "Hf", "Hf", "Hf", "Hf", "Hf", "Hf", "Hf", "Hf", "Hf", "Hf", "Hf", "Hf", "Hf", "Hf", "Hf", "Hf", "Hf", "Hf", "Hf", "Hf", "Hf", "Hf", "Hf", "Hf", "Hf"], "positions_angstrom": [[-7.469, 2.112, 5.639], [-7.469, 6.337, 5.639], [-4.482, 2.112, 5.639], [-4.482, 6.337, 5.639], [-1.494, 2.112, 5.639], [-1.494, 6.337, 5.639], [-10.457, 2.112, 5.639], [-10.457, 6.337, 5.639], [-7.469, 0.001, 5.5], [-7.469, 4.226, 5.5], [-4.482, 0.001, 5.5], [-4.482, 4.226, 5.5], [-1.494, 0.001, 5.5], [-1.494, 4.226, 5.5], [-10.457, 0.001, 5.5], [-10.457, 4.226, 5.5], [-8.964, 8.45, 6.86], [-8.964, 4.225, 6.86], [-5.976, 8.45, 6.86], [-5.976, 4.225, 6.86], [-2.988, 8.45, 6.86], [-2.988, 4.225, 6.86], [-0.001, 8.45, 6.86], [-0.001, 4.225, 6.86], [-8.963, 2.112, 6.949], [-8.963, 6.338, 6.949], [-5.975, 2.112, 6.949], [-5.975, 6.338, 6.949], [-2.988, 2.112, 6.949], [-2.988, 6.338, 6.949], [-0.0, 2.112, 6.949], [-0.0, 6.338, 6.949], [-7.469, 2.113, 8.447], [-7.469, 6.338, 8.447], [-4.482, 2.113, 8.447], [-4.482, 6.338, 8.447], [-1.494, 2.113, 8.447], [-1.494, 6.338, 8.447], [-10.457, 2.113, 8.447], [-10.457, 6.338, 8.447], [-7.469, 0.0, 8.447], [-7.469, 4.225, 8.447], [-4.482, 0.0, 8.447], [-4.482, 4.225, 8.447], [-1.494, 0.0, 8.447], [-1.494, 4.225, 8.447], [-10.457, 0.0, 8.447], [-10.457, 4.225, 8.447], [-8.966, -0.001, 9.942], [-8.974, 4.226, 9.927], [-5.991, 0.002, 9.928], [-5.971, 4.23, 9.944], [-2.991, 0.001, 9.898], [-2.976, 4.226, 9.986], [0.006, -0.003, 9.913], [-0.012, 4.222, 9.978], [-8.972, 2.116, 9.974], [-8.964, 6.334, 9.974], [-5.979, 2.122, 9.973], [-5.972, 6.337, 9.972], [-2.985, 2.119, 9.975], [-2.98, 6.332, 9.976], [-0.002, 2.114, 9.978], [0.005, 6.329, 9.98], [-7.49, 2.13, 11.505], [-7.475, 6.331, 11.519], [-4.485, 2.13, 11.507], [-4.481, 6.342, 11.506], [-1.49, 2.113, 11.527], [-1.485, 6.322, 11.527], [-10.47, 2.12, 11.534], [-10.453, 6.324, 11.527], [-7.496, 8.452, 11.415], [-7.46, 4.228, 11.433], [-4.53, 8.462, 11.383], [-4.427, 4.233, 11.477], [-1.473, 8.439, 11.369], [-1.505, 4.215, 11.526], [-10.418, 8.448, 11.42], [-10.498, 4.221, 11.464], [-8.936, 8.46, 12.883], [-8.995, 4.227, 12.808], [-6.059, 8.479, 12.822], [-5.894, 4.233, 12.858], [-3.005, 8.448, 12.694], [-2.964, 4.225, 13.048], [-11.907, 8.423, 12.767], [-11.98, 4.216, 12.968], [-8.997, 2.144, 13.007], [-8.925, 6.293, 13.014], [-5.99, 2.128, 12.97], [-5.97, 6.357, 12.969], [-3.017, 2.042, 12.999], [-2.985, 6.406, 13.001], [-0.016, 2.036, 13.017], [0.028, 6.368, 13.026], [-4.557, 4.43, 15.706], [-1.553, 1.498, 14.604], [-1.485, 6.704, 14.621], [-7.364, 5.773, 14.691], [-4.548, 1.761, 14.631], [-4.522, 6.959, 14.583], [-10.333, 6.543, 14.657], [-7.504, 2.52, 14.577], [-7.617, 8.404, 15.583], [-13.088, 4.059, 15.64], [-10.517, 1.958, 14.711], [-5.453, 6.412, 17.529], [-3.414, 2.782, 17.49], [-2.894, 8.365, 17.291], [-8.56, 6.664, 17.537], [-7.171, 3.788, 17.474], [-5.854, 0.987, 17.528], [-11.649, 7.472, 17.365], [-10.29, 4.338, 17.022], [-9.332, 1.429, 17.538], [-2.151, 5.537, 17.63], [-12.387, 2.01, 17.47], [-3.656, 4.889, 20.015], [-2.57, 1.816, 20.015], [-1.483, 7.194, 20.015], [-6.915, 5.657, 20.015], [-5.829, 2.584, 20.015], [-4.742, 7.962, 20.015], [-10.174, 6.425, 20.015], [-9.088, 3.352, 20.015], [-8.002, 8.73, 20.015], [-12.347, 4.121, 20.015], [-11.261, 1.048, 20.015], [-5.104, 6.169, 22.529], [-4.018, 3.096, 22.529], [-2.932, 8.474, 22.529], [-8.364, 6.937, 22.529], [-7.277, 3.865, 22.529], [-6.191, 0.792, 22.529], [-11.623, 7.706, 22.529], [-10.536, 4.633, 22.529], [-9.45, 1.56, 22.529], [-1.845, 5.401, 22.529], [-12.709, 2.328, 22.529]]}, "structure_relaxed_by_DFT": {"cell_angstrom": [[0.0, 8.45, 0.0], [-11.951, 0.0, 0.0], [0.0, 0.0, 28.029]], "elements": ["Ti", "Ti", "Ti", "Ti", "Ti", "Ti", "Ti", "Ti", "N", "N", "N", "N", "N", "N", "N", "N", "Ti", "Ti", "Ti", "Ti", "Ti", "Ti", "Ti", "Ti", "N", "N", "N", "N", "N", "N", "N", "N", "Ti", "Ti", "Ti", "Ti", "Ti", "Ti", "Ti", "Ti", "N", "N", "N", "N", "N", "N", "N", "N", "Ti", "Ti", "Ti", "Ti", "Ti", "Ti", "Ti", "Ti", "N", "N", "N", "N", "N", "N", "N", "N", "Ti", "Ti", "Ti", "Ti", "Ti", "Ti", "Ti", "Ti", "N", "N", "N", "N", "N", "N", "N", "N", "Ti", "Ti", "Ti", "Ti", "Ti", "Ti", "Ti", "Ti", "N", "N", "N", "N", "N", "N", "N", "N", "Hf", "Hf", "Hf", "Hf", "Hf", "Hf", "Hf", "Hf", "Hf", "Hf", "Hf", "Hf", "Hf", "Hf", "Hf", "Hf", "Hf", "Hf", "Hf", "Hf", "Hf", "Hf", "Hf", "Hf", "Hf", "Hf", "Hf", "Hf", "Hf", "Hf", "Hf", "Hf", "Hf", "Hf", "Hf", "Hf", "Hf", "Hf", "Hf", "Hf", "Hf", "Hf", "Hf", "Hf"], "positions_angstrom": [[-7.469, 2.112, 5.639], [-7.469, 6.337, 5.639], [-4.482, 2.112, 5.639], [-4.482, 6.337, 5.639], [-1.494, 2.112, 5.639], [-1.494, 6.337, 5.639], [-10.457, 2.112, 5.639], [-10.457, 6.337, 5.639], [-7.469, 0.001, 5.5], [-7.469, 4.226, 5.5], [-4.482, 0.001, 5.5], [-4.482, 4.226, 5.5], [-1.494, 0.001, 5.5], [-1.494, 4.226, 5.5], [-10.457, 0.001, 5.5], [-10.457, 4.226, 5.5], [-8.964, 8.45, 6.86], [-8.964, 4.225, 6.86], [-5.976, 8.45, 6.86], [-5.976, 4.225, 6.86], [-2.988, 8.45, 6.86], [-2.988, 4.225, 6.86], [-0.001, 8.45, 6.86], [-0.001, 4.225, 6.86], [-8.963, 2.112, 6.949], [-8.963, 6.338, 6.949], [-5.975, 2.112, 6.949], [-5.975, 6.338, 6.949], [-2.988, 2.112, 6.949], [-2.988, 6.338, 6.949], [-0.0, 2.112, 6.949], [-0.0, 6.338, 6.949], [-7.469, 2.113, 8.447], [-7.469, 6.338, 8.447], [-4.482, 2.113, 8.447], [-4.482, 6.338, 8.447], [-1.494, 2.113, 8.447], [-1.494, 6.338, 8.447], [-10.457, 2.113, 8.447], [-10.457, 6.338, 8.447], [-7.469, 0.0, 8.447], [-7.469, 4.225, 8.447], [-4.482, 0.0, 8.447], [-4.482, 4.225, 8.447], [-1.494, 0.0, 8.447], [-1.494, 4.225, 8.447], [-10.457, 0.0, 8.447], [-10.457, 4.225, 8.447], [-8.958, 0.0, 9.958], [-8.977, 4.224, 9.942], [-5.983, 0.001, 9.947], [-5.976, 4.226, 9.967], [-2.983, -0.003, 9.919], [-2.974, 4.227, 10.001], [0.004, -0.001, 9.923], [-0.002, 4.22, 9.994], [-8.972, 2.119, 9.954], [-8.965, 6.33, 9.954], [-5.977, 2.12, 9.95], [-5.972, 6.335, 9.949], [-2.985, 2.121, 9.955], [-2.983, 6.33, 9.955], [-0.002, 2.117, 9.959], [0.003, 6.327, 9.96], [-7.48, 2.156, 11.488], [-7.463, 6.301, 11.503], [-4.481, 2.117, 11.502], [-4.48, 6.345, 11.498], [-1.49, 2.119, 11.518], [-1.486, 6.322, 11.51], [-10.464, 2.105, 11.533], [-10.45, 6.337, 11.516], [-7.481, 8.452, 11.396], [-7.464, 4.232, 11.434], [-4.519, 8.462, 11.385], [-4.434, 4.236, 11.478], [-1.484, 8.446, 11.366], [-1.498, 4.216, 11.517], [-10.423, 8.452, 11.396], [-10.494, 4.221, 11.461], [-8.922, 8.458, 12.835], [-8.99, 4.231, 12.804], [-6.062, 8.474, 12.805], [-5.889, 4.233, 12.87], [-3.005, 8.448, 12.705], [-2.966, 4.229, 13.027], [-11.917, 8.426, 12.732], [-11.985, 4.223, 12.961], [-8.996, 2.144, 13.012], [-8.936, 6.299, 12.998], [-5.986, 2.13, 12.968], [-5.979, 6.364, 12.953], [-3.014, 2.045, 12.997], [-2.982, 6.41, 12.998], [-0.004, 2.033, 13.006], [0.03, 6.376, 13.014], [-4.551, 4.409, 15.687], [-1.538, 1.581, 14.558], [-1.478, 6.712, 14.594], [-7.387, 5.825, 14.655], [-4.546, 1.748, 14.614], [-4.532, 6.902, 14.554], [-10.335, 6.645, 14.615], [-7.502, 2.49, 14.558], [-7.652, 8.408, 15.569], [-13.09, 4.089, 15.618], [-10.494, 1.845, 14.678], [-5.4, 6.372, 17.51], [-3.389, 2.816, 17.444], [-2.925, 8.378, 17.175], [-8.527, 6.649, 17.524], [-7.149, 3.774, 17.42], [-5.829, 0.957, 17.491], [-11.603, 7.554, 17.292], [-10.175, 4.326, 16.826], [-9.334, 1.468, 17.491], [-2.102, 5.556, 17.578], [-12.383, 2.037, 17.44], [-3.673, 4.886, 19.937], [-2.587, 1.814, 19.937], [-1.5, 7.191, 19.937], [-6.933, 5.655, 19.937], [-5.846, 2.582, 19.937], [-4.76, 7.959, 19.937], [-10.192, 6.423, 19.937], [-9.105, 3.35, 19.937], [-8.019, 8.728, 19.937], [-12.365, 4.118, 19.937], [-11.278, 1.046, 19.937], [-5.122, 6.167, 22.451], [-4.036, 3.094, 22.451], [-2.949, 8.471, 22.451], [-8.381, 6.935, 22.451], [-7.295, 3.862, 22.451], [-6.208, 0.789, 22.451], [-11.64, 7.703, 22.451], [-10.554, 4.63, 22.451], [-9.468, 1.558, 22.451], [-1.863, 5.399, 22.451], [-12.727, 2.326, 22.451]]}, "notes_on_the_results": {"warnings": ["The first layer's atoms have moved sideways against one another by 0.9 Å in rms, so that layer has turned or rearranged under the rest of the film, and the results are for that structure. In PET-MAD this placing takes 4.02 J/m² to part, against a median of 3.99 for all 16.", "By PET-MAD's energies of known phases, these two would react, by 0.10 eV an atom. This is their contact before any new phase has grown."]}, "run_times": ["search of a film's placings with PET-MAD (140 atoms): 173 s on 16 vCPUs (AMD EPYC).", "r²SCAN+rVV10 relaxation of a slab, 6 runs (44 to 140 atoms): 64 to 2,636 s each on 16 vCPUs (Intel Xeon)."]}